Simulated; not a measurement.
{"formula": "La2Ag3Sn2", "space_group": "C2/m", "property": "electric field gradients and quadrupole couplings", "method": {"name": "r²SCAN", "program": "dft", "known_error": "In our tests on 74 crystals, 83 quadrupole couplings of various elements lay typically 10% from the measured ones, and within 25% four times in five, though small ones can be far off."}, "notes": ["The gradients are for atoms at rest. Vzz is the tensor's principal value of largest size. A coupling is the size of eQVzz/h, for the isotope's tabulated quadrupole moment Q (Stone, IAEA, INDC(NDS)-0833, 2021). A site's number counts its element's sites in the structure's order.", "Spin–orbit coupling is left out, which can move the gradients at and beside Sn. In our tests it moved some heavy elements' by next to nothing, and Bi's in Bi₂Se₃ by over half."], "caution": "Some of these results are doubtful; see the notes after them.", "values": {"sites": {"La": {"Vzz_1e21_V_per_m2": 2.45, "asymmetry": 0.29, "Vzz_axis": "towards a neighbouring Sn", "isotope": "139La", "quadrupole_coupling_size_MHz": 12.2, "highest_NQR_line_MHz": 2.6}, "Ag1": {"Vzz_1e21_V_per_m2": 9.19, "asymmetry": 0.33}, "Ag2": {"Vzz_1e21_V_per_m2": 4.64, "asymmetry": 0.57}, "Sn": {"Vzz_1e21_V_per_m2": -16.0, "asymmetry": 0.72}}}, "structure": {"cell": {"a": 11.378, "b": 4.718, "c": 7.051, "beta": 110.22}, "sites": [["La", "4i", 0.3537, 0, 0.2516], ["Ag", "2a", 0, 0, 0], ["Ag", "4i", 0.0972, 0, 0.4233], ["Sn", "4i", 0.3535, 0, 0.7685]], "relaxed_in": "r²SCAN", "starting_structure": "a calculated one from the Alexandria database"}, "ground_state": {"method": "r²SCAN", "program": "dft", "energy_above_hull_meV_per_atom": 110, "magnetic_order": "none"}, "notes_on_the_results": {"notes": ["At Ag1, Ag2 and Sn, a coarser mesh of k-points may change the gradient by up to a quarter, or by 0.04 × 10²¹ V/m² where it is small."]}, "run_times": {"this_property": ["r²SCAN single point with electric field gradients, 2 runs (7 atoms): 22 s (1,215 k-points) and 38 s (2,304 k-points) on 16 vCPUs (Intel Xeon)."]}}